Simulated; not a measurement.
{"formula": "PtScF6", "space_group": "P-1", "property": "magnetic ground state among collinear orders", "method": {"name": "r²SCAN", "program": "dft", "known_error": "On insulators without a U in our tests, it told rightly whether a magnet has a net moment or is an antiferromagnet in 124 of 135, missed measured ordered moments by 0.4 μB on average, and gave an order to 9 of 22 that really have none. Its competing phases and elements may have used one too. Put on one zero, their energies agreed within 0.13 meV per atom in nine of ten, but about one magnetic run in fifty ended in another state."}, "notes": ["The moments are spins alone, and a site's is that within a sphere whose radius is about 0.4 of its atom's shortest bond.", "A label such as F3 counts that element's sites, in the structure's order.", "The values with spin–orbit coupling rest on a further run, with no atom moved and the spins started along c. All the others leave it out.", "The magnetic orders were compared without spin–orbit coupling, which is strong on Pt, and can change which is lowest."], "caution": "Some of these results are doubtful; see the notes after them.", "structure": {"cell": {"a": 5.12, "b": 5.118, "c": 5.557, "alpha": 63.66, "beta": 89.53, "gamma": 61.51}, "sites": [["Pt", "1a", 0, 0, 0], ["Sc", "1f", 0.5, 0, 0.5], ["F", "2i", 0.1168, 0.1323, 0.2464], ["F", "2i", 0.2369, 0.149, 0.7485], ["F", "2i", 0.4112, 0.4688, 0.2664]], "relaxed_in": "r²SCAN", "starting_structure": "a calculated one from the Alexandria database"}, "values": {"magnetic_order": "antiferromagnetic", "kind_of_order_is_decided_in_this_method": true, "net_moment_μB_per_formula_unit": 0.0, "site_moments_μB": {"Pt": [0.55, -0.55], "F3": [0.1, -0.1]}, "with_spin_orbit": {"sizes_of_spin_moments_μB": {"Pt": 0.54}}, "without_it_on_the_same_k_points": {"sizes_of_spin_moments_μB": {"Pt": 0.55}}, "list_of_orders": [{"order": "the ground state's order (spins opposed in half of the Pt–Pt pairs at 5.12 Å, none at 5.56 Å and none at 5.64 Å)", "energy_meV_per_magnetic_atom": -4.8}, {"order": "spins opposed in half of the Pt–Pt pairs at 5.12 Å, all at 5.56 Å and none at 5.64 Å", "energy_meV_per_magnetic_atom": -4.7}, {"order": "spins opposed in all of the Pt–Pt pairs at 5.12 Å, none at 5.56 Å and all at 5.64 Å", "energy_meV_per_magnetic_atom": -4.4}, {"order": "spins opposed in none of the Pt–Pt pairs at 5.12 Å, all at 5.56 Å and all at 5.64 Å", "energy_meV_per_magnetic_atom": -4.2}, {"order": "parallel spins", "energy_meV_per_magnetic_atom": 0}]}, "ground_state": {"method": "r²SCAN", "program": "dft", "energy_above_hull_meV_per_atom": 81}, "notes_on_the_results": {"notes": ["By their coarse meshes of k-points, the list's energies can be several meV off.", "Spins are opposed in half of the Pt–Pt pairs at 5.12 Å and in all at 5.24 Å. The spins form alternating (100) layers, 4.3 Å apart.", "This is the lowest state found from nine collinear starts. The list's distances and energies, per Pt, are from rougher runs with fewer k-points, on the structure relaxed from parallel spins. With the full k-points, and relaxed only where that promised a gain, this state lies 4.8 meV per Pt below parallel spins. Relaxing this order promised next to no gain, so its structure is the one to which the parallel start relaxed. The list leaves out further states, from −0.8 up.", "Without a U, the gap in r²SCAN of a compound with moments on an open d shell can be several times too narrow."]}}